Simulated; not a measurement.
{"title": "Ag dissolved in MoSi₂", "series": ["Ag in silicides, between the sites", "Ag in silicides, on a metal's site", "Ag in silicides, on a non-metal's site", "Guests in MoSi₂, between the sites", "Guests in MoSi₂, on the Mo site", "Guests in MoSi₂, on the Si site"], "method": "Plane-wave PAW DFT in our DFT code, in a neutral periodic cell of the ideal crystal, of fixed size, at 0 K, with no zero-point energy or spin–orbit coupling. The learned potential PET-OMat-S 1.0 proposed starting structures, and gives none of the values. r²SCAN relaxed them with quicker settings: a 2×2×2 k-mesh, a smearing of 0.2 eV, coarser grids, larger cores for a host's late metals, and plane waves that fade out around 390 eV. r²SCAN's energies are single points at those structures, on a 5×5×5 mesh (interpolated from a coarser one) with that cutoff at 450 eV and a search for lower electronic and magnetic states, and are extrapolated from a smearing of 0.1 eV to none. PBEsol, RPBE and optB86b-vdW gave single points on the coarse mesh, with spin only where r²SCAN has moments and with those structures stretched to each one's own lattice, and take r²SCAN's correction for the mesh.", "definitions": "A solution energy is that of putting one guest atom in the crystal, and is positive where that costs energy. The guest comes from face-centred cubic Ag. A removed host atom goes to a reservoir at either of two limits. Each is where the host meets that pure element (body-centred cubic Mo; diamond-cubic Si) or, if that comes first, where the other element's vacancies cost nothing. Each method has its own limits, which are named as in r²SCAN. These are outer bounds, which ignore antisites, the host's other compounds and any that the guest would form. A relaxation volume is by how much the defect would swell the crystal at a fixed shape (which the bulk modulus also assumes), from the cell's pressure. The strain energy is roughly what that swelling would take off the solution energy, and hasn't been taken off. A route's highest saddle includes the making of any vacancy, and so is its activation energy in equilibrium, along its easiest direction. Routes and sites that aren't listed aren't compared, and may be lower.", "known_errors": "These solution energies haven't been checked against measurements. Interstitials' barriers in compounds haven't been checked against measurements. In compounds, activation energies were on average 51% off the measured ones, and 9 of 10 were too high. That misses our mark for the values. In tests, a final mesh 1.6 times as dense moved 9 solution energies by 0.03 eV on average (0.9% of their size, and 0.06 eV at most). Cells of twice the size moved 15 solution energies by 0.05 eV on average (1.4% of their size, and 0.19 eV at most). VASP in our DFT code's place moved 9 solution energies by 0.01 eV on average (0.3% of their size, and 0.03 eV at most).", "doubts": ["Some of these results are doubtful; see the notes after them."], "host": {"name": "MoSi₂", "structure": "tetragonal MoSi₂ type", "space_group": "I4/mmm (139)", "r²SCAN lattice constants, Å": [3.202, 3.202, 7.819], "r²SCAN bulk modulus, GPa": 219, "supercell": "192 sites, at least 15.01 Å from their images", "formation energy, eV per atom": {"r²SCAN": -0.47, "PBEsol": -0.6, "RPBE": -0.46, "optB86b-vdW": -0.46}, "r²SCAN mean Bader charges, e": {"Mo": 0.15, "Si": -0.08}, "r²SCAN chemical potentials, in eV from the pure elements'": {"Mo-rich": {"Mo": 0.0, "Si": -0.71}, "Si-rich": {"Mo": -1.41, "Si": 0.0}}}, "sites": {"on the Mo site": {"solution energy, eV": {"against pure Mo": {"r²SCAN": 4.5, "PBEsol": 4.01, "RPBE": 4.05, "optB86b-vdW": 3.96}, "Mo-rich": {"r²SCAN": 4.5, "PBEsol": 4.01, "RPBE": 4.05, "optB86b-vdW": 3.96}, "Si-rich": {"r²SCAN": 3.09, "PBEsol": 2.21, "RPBE": 2.67, "optB86b-vdW": 2.58}}, "agreement": "r²SCAN, PBEsol, RPBE and optB86b-vdW put its value against pure Mo from 3.96 to 4.50 eV, a spread of 12% of r²SCAN's value.", "in r²SCAN": {"guest's nearest atoms' distances, Å": {"Si": [2.67, 2.67, 2.67, 2.68, 2.68, 2.68, 2.68, 2.68, 2.71, 2.71], "Mo": [3.21, 3.22, 3.23, 3.23]}, "guest's Bader charge, e": -0.27, "guest's Bader volume, Å³": 15.3, "guest's moment, μB": 0.0, "relaxation volume, Å³": 5.9, "those distances in the perfect crystal, Å": {"Si": [2.6, 2.6, 2.6, 2.6, 2.6, 2.6, 2.6, 2.6, 2.62, 2.62], "Mo": [3.2, 3.2, 3.2, 3.2]}, "guest's distance from the site, Å": 0.01, "largest move of a host atom, Å": 0.09, "strain energy of the fixed cell, eV": 0.01, "atoms around the guest (x y z from it, Å)": "Si -1.65 -1.65 -1.30; Si -1.65 -1.65 1.30; Si 1.66 -1.65 -1.30; Si 1.66 -1.65 1.30; Si -1.65 1.66 -1.30; Si -1.65 1.66 1.30; Si 1.66 1.66 -1.30; Si 1.66 1.66 1.30; Si 0.00 0.01 -2.71; Si 0.00 0.01 2.71; Mo 0.00 -3.21 0.00; Mo -3.22 0.01 0.00; Mo 3.23 0.01 0.00; Mo 0.00 3.23 0.00"}}, "on the Si site": {"solution energy, eV": {"against pure Si": {"r²SCAN": 3.01, "PBEsol": 2.87, "RPBE": 2.78, "optB86b-vdW": 2.68}, "Mo-rich": {"r²SCAN": 2.3, "PBEsol": 1.97, "RPBE": 2.09, "optB86b-vdW": 1.99}, "Si-rich": {"r²SCAN": 3.01, "PBEsol": 2.87, "RPBE": 2.78, "optB86b-vdW": 2.68}}, "agreement": "r²SCAN, PBEsol, RPBE and optB86b-vdW put its value against pure Si from 2.68 to 3.01 eV, a spread of 11% of r²SCAN's value.", "in r²SCAN": {"guest's nearest atoms' distances, Å": {"Si": [2.58, 2.58, 2.58, 2.58, 2.58, 3.17, 3.17, 3.17, 3.17], "Mo": [2.7, 2.74, 2.74, 2.75, 2.75]}, "guest's Bader charge, e": -0.4, "guest's Bader volume, Å³": 14.5, "guest's moment, μB": 0.0, "relaxation volume, Å³": 6.6, "those distances in the perfect crystal, Å": {"Si": [2.58, 2.63, 2.63, 2.63, 2.63, 3.2, 3.2, 3.2, 3.2], "Mo": [2.6, 2.6, 2.6, 2.6, 2.62]}, "guest's distance from the site, Å": 0.05, "largest move of a host atom, Å": 0.13, "strain energy of the fixed cell, eV": 0.01, "atoms around the guest (x y z from it, Å)": "Si -1.58 1.58 1.28; Si -1.58 -1.58 1.28; Si 1.58 1.58 1.28; Si 1.58 -1.58 1.28; Si 0.00 0.00 -2.58; Mo 0.00 0.00 2.70; Mo 1.67 1.67 -1.39; Mo -1.67 1.67 -1.39; Mo 1.67 -1.67 -1.39; Mo -1.67 -1.67 -1.39; Si 0.00 3.17 -0.06; Si 3.17 0.00 -0.06; Si 0.00 -3.17 -0.06; Si -3.17 0.00 -0.06"}}, "added, as an interstitial": {"solution energy, eV": {"r²SCAN": 6.69, "PBEsol": 6.39, "RPBE": 6.39, "optB86b-vdW": 6.2}, "agreement": "r²SCAN, PBEsol, RPBE and optB86b-vdW put it from 6.20 to 6.69 eV, a spread of 7% of r²SCAN's value.", "in r²SCAN": {"form": "The guest lies off the sites, 1.73 Å from the nearest.", "guest's nearest atoms' distances, Å": {"Si": [2.21, 2.21, 2.21, 2.21], "Mo": [2.65, 2.65, 2.65, 2.65]}, "guest's Bader charge, e": -1.86, "guest's Bader volume, Å³": 17.4, "guest's moment, μB": 0.0, "relaxation volume, Å³": 26.8, "atoms around the guest (x y z from it, Å)": "Si 0.00 2.10 0.69; Si 0.00 -2.10 0.69; Si -2.10 0.00 -0.69; Si 2.10 0.00 -0.69; Mo 0.00 -1.70 -2.03; Mo 0.00 1.70 -2.03; Mo 1.70 0.00 2.03; Mo -1.70 0.00 2.03", "strain energy of the fixed cell, eV": 0.19}}}, "notes_on_the_results": {"doubts": ["In r²SCAN the guest and a vacancy on the Si sites still repel by 0.66 eV when 4.53 Å apart. If that comes from the cell's size, that site's solution, binding and activation energies are off by up to as much.", "The route as an interstitial has doubts, which its own record lists.", "The route by Mo vacancies has doubts, which its own record lists.", "The route by Si vacancies has doubts, which its own record lists."]}, "run_times": ["r²SCAN relaxation of the perfect supercell, in our DFT code (192 atoms): 129 s on 16 vCPUs (AMD EPYC).", "r²SCAN single points at the full cutoff, on the fine mesh with a search for lower electronic states, and on the coarse mesh, in our DFT code, 6 runs (192 to 193 atoms): 718 to 996 s each on 32 vCPUs (AMD EPYC, Intel Xeon).", "single points in PBEsol, RPBE, optB86b-vdW, in our DFT code, 4 runs (192 to 193 atoms): 216 to 1,186 s each on 8 vCPUs (AMD EPYC).", "relaxations of a reference crystal or molecule in each functional, in our DFT code, 8 runs (1 to 8 atoms): 5 to 59 s each on 8 vCPUs (AMD EPYC, Intel Xeon).", "a search for single sites' forms with the learned potential PET-OMat-S 1.0, which only proposes structures, 2 runs (192 atoms): 90 to 123 s each on 4 vCPUs (AMD EPYC).", "r²SCAN relaxations of one site, in our DFT code, 2 runs (192 atoms): 212 to 225 s each on 8 vCPUs (AMD EPYC).", "a search for forms and paths with the learned potential PET-OMat-S 1.0, which only proposes structures (193 atoms): 766 s on 8 vCPUs (AMD EPYC).", "a stretch of the search for the lowest path, which is many r²SCAN relaxations and elastic bands, in our DFT code, 3 runs (193 atoms): 1,988 to 2,821 s each on 16 vCPUs (AMD EPYC, Intel Xeon)."]}